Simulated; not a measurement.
{"formula": "Ni3Rh4Ge", "space_group": "I4/mmm", "property": "relaxed structure and formation energy", "method": {"name": "r²SCAN", "program": "dft", "known_error": "On magnetic metals in our tests, it missed measured formation enthalpies by 0.08 eV per atom and volumes by 2% on average. Its competing phases and elements may have used any of our builds. Put on one zero, their energies agreed within 0.13 meV per atom in nine of ten, but about one magnetic run in fifty ended in another state."}, "notes": ["A learned potential took the relaxation's first steps, and DFT finished it. No distortion of lower symmetry was looked for, except any that an order of spins or orbitals brings, so the crystal may be unstable against one.", "The hull is built from a list of measured and predicted phases of these elements, in the same method. Most of those were relaxed by a learned potential and then loosely by DFT, which in a few left the potential's cell as it was.", "In our tests the cohesive energies of 22 transition metals missed by 0.4 eV per atom on average, and a compound carries its elements' errors in proportion.", "The states at the Fermi level are averaged over about 0.1 eV.", "A label such as Ni1 counts that element's sites, in the structure's order.", "The formation energy is relative to ferromagnetic fcc Ni, fcc Rh and diamond Ge.", "Our list of phases has no other structure of this formula, so none was compared.", "r²SCAN can give a metal moments that are too large, or that the real one lacks, and can choose the wrong order."], "caution": "Some of these results are doubtful; see the notes after them.", "structure": {"cell": {"a": 4.161, "c": 11.8}, "sites": [["Ni", "2a", 0, 0, 0], ["Ni", "4e", 0, 0, 0.2479], ["Rh", "8g", 0, 0.5, 0.1231], ["Ge", "2b", 0, 0, 0.5]], "relaxed_in": "r²SCAN", "before_relaxation": {"source": "a calculated one from the Alexandria database", "space_group": "I4/mmm", "cell": {"a": 3.891, "c": 13.807}, "sites": [["Ni", "2a", 0, 0, 0], ["Ni", "4e", 0, 0, 0.248], ["Rh", "8g", 0, 0.5, 0.1246], ["Ge", "2b", 0, 0, 0.5]]}}, "values": {"formation_energy_eV_per_atom": -0.127, "energy_above_hull_meV_per_atom": 50, "cohesive_energy_eV_per_atom": 5.08, "band_gap_eV": 0.0, "states_at_fermi_level_per_eV_per_atom": 0.61, "unenhanced_sommerfeld_coefficient_mJ_per_K2_per_mol_of_atoms": 1.44, "density_g_per_cm3": 10.73, "volume_Å3_per_atom": 12.77, "magnetic_order": "ferromagnetic", "kind_of_order_is_decided_in_this_method": true, "net_moment_μB_per_formula_unit": 5.47, "dimensions_of_bonding": 3, "is_polar": false, "nearest_neighbours_Å": {"Ni–Rh": 2.54, "Rh–Ge": 2.54}, "neighbours": {"Ni1": "8 Rh at 2.54 Å, 2 Ni at 2.93 Å and 4 Ge at 2.94 Å", "Ni2": "8 Rh (4 at 2.55 and 4 at 2.58 Å), 5 Ni (1 at 2.93 and 4 at 2.94 Å) and 1 Ge at 2.97 Å", "Rh": "6 Ni (2 at 2.54, 2 at 2.55 and 2 at 2.58 Å), 2 Ge at 2.54 Å and 6 Rh (1 at 2.91, 4 at 2.94 and 1 at 2.99 Å)", "Ge": "8 Rh at 2.54 Å and 6 Ni (4 at 2.94 and 2 at 2.97 Å)"}, "lowest_mixture_of_other_formulas": [{"formula": "Ni4Rh", "space_group": "I4/m", "share_of_atoms": 0.469, "formation_energy_eV_per_atom": -0.002, "structure_is_from": "Alexandria"}, {"formula": "Rh2Ge", "space_group": "Pnma", "share_of_atoms": 0.375, "formation_energy_eV_per_atom": -0.468, "structure_is_from": "the Materials Project"}, {"formula": "Rh", "share_of_atoms": 0.156}], "energy_above_that_mixture_meV_per_atom": 50}, "notes_on_the_results": {"notes": ["The crystal's relaxation moved far from the starting structure."]}, "run_times": {"relaxation_and_ground_state": ["The learned potential PET-OMat, first guess at the structure, which DFT may not use (8 atoms): 10 s on 4 vCPUs (AMD EPYC).", "r²SCAN single point, 45 runs: from 10 s (8 atoms, 100 k-points, spin-polarised) to 5.8 min (8 atoms, 400 k-points, spin-polarised, light settings) on 4 vCPUs (Intel Xeon), summing to 49 min.", "r²SCAN single point, 9 runs (16 atoms, spin-polarised): from 7 s to 25 s (both of those: 200 k-points, light settings) on 16 vCPUs, summing to 2.3 min.", "r²SCAN relaxation, 8 runs (spin-polarised): from 5 s (8 atoms, 400 k-points, 2 steps) to 32 s (8 atoms, 400 k-points, 11 steps) on 16 vCPUs, summing to 1.7 min.", "r²SCAN single point, 3 runs (8 atoms, spin-polarised, light settings): from 44 s (288 k-points) to 69 s (400 k-points) on 4 vCPUs (Intel Xeon), summing to 2.9 min.", "r²SCAN single point with band energies (8 atoms, 864 k-points, bands at 187 k-points, spin-polarised): 24 s on 16 vCPUs (Intel Xeon).", "Together these used 4.7 vCPU-hours."]}}